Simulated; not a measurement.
{"material": "amorphous SiO₂/largely crystalline HfO₂ with an oxide layer of 50% Mo and 50% Ti", "family": "dipole layers between amorphous silica and largely crystalline hafnia", "design": {"dopant": "Mo", "codopant": "Ti", "share": 50}, "added_cations_1e14_per_cm2": {"Mo": 3.63, "Ti": 3.63}, "method": "Learned potentials made this structure. NEP89 quenched the two films, and PET-MAD relaxed them, and then, with every mass set to 25 u, melted the middle of the stack at 5000 K, held it at 3200 K for 4.5 ps, cooled it to 1400 K in 9 ps and then to 100 K, and relaxed it. r²SCAN at 500 eV (PAW, Γ point, dipole correction) then relaxed it for up to 12 steps, towards 0.12 eV/Å. Atoms tagged 0 stayed where the potentials put them, and those tagged 2 moved as one body. The undoped stacks' and crystalline oxides' values were calculated beforehand in the DFT code, with the same PAW files. A threshold shift is the vacuum step of a blank, which is the same stack with a layer of HfO₂, less this stack's.", "check_against_measurements": "This method missed its check: for six elements, differences between mean shifts were 0.32 V off, where 0.25 was allowed and predicting no change gives 0.44. That supports a large change's direction, and not its size. The other quantities are unchecked. No measured shift was compared for Mo. Measured with Ti alone, in other stacks: about +0.25 V for 1 nm of its oxide (Maeng et al., Applied Physics Letters 96, 082905, 2010).", "limits": "There is no silicon channel, gate metal or fixed charge, and the layer was put at the interface by hand. The potentials have no explicit long-range electrostatics. PET-MAD's energies favour large dipoles more than r²SCAN's do, so it probably exaggerates differences between layers. The slab's free faces can set its gap. The melt's height is fixed by an assumed volume for each oxide, which the added thickness mostly repeats.", "note": "This is one small glass. Its step scatters from glass to glass by 0.6 to 1.2 V, depending on the layer, so only the mean of many is a prediction. A state's shares are as the DFT code divides it among the atoms, and another division would give other shares.", "zero_of_the_shifts": "The blank only adds HfO₂ to HfO₂, which should shift nothing, yet its vacuum step lies 0.26 ± 0.05 V from that of the stack with no layer, for an unknown cause. So the zero of these shifts is unsure by about that much, and those from the blank were mostly more negative than the measured ones.", "threshold_shift_of_all_cells_V": {"mean": -0.268, "standard_error": 0.067, "cells": 127, "mean_from_the_stack_with_no_layer": -0.002}, "r2SCAN": {"vacuum_step_hafnia_less_silica_eV": -1.987, "slab_gap_eV": 2.653, "highest_filled_state_shares": {"Si": 0.04, "O": 0.96, "Hf": 0.0, "Ti": 0.0, "Mo": 0.0}, "lowest_empty_state_shares": {"Si": 0.01, "O": 0.4, "Hf": 0.03, "Ti": 0.02, "Mo": 0.55}, "threshold_shift_V": 0.361, "largest_force_left_eV_per_angstrom": 0.117, "dopants": {"Mo": {"effective_coordination_number": 3.99, "oxygen_bond_angstrom": 1.8, "share_of_its_oxygens_on_Si": 0.19, "share_of_its_oxygens_on_Hf": 0.31}, "Ti": {"effective_coordination_number": 4.49, "oxygen_bond_angstrom": 1.892, "share_of_its_oxygens_on_Si": 0.06, "share_of_its_oxygens_on_Hf": 0.67}}, "Si_O_Si_bridges": 46, "oxygens_on_one_Si": 4, "O_O_bonds": 0}, "structure_from_the_learned_potentials": {"cell_angstrom": [10.5, 10.5, 30.0], "elements": "Si Si O O Si O O Si O Si Si Si O O O O Si Si O O O O Si O O O O O Si O Si O O O O O Si O Si O Si O O O O O O O O O Si O Si Si Si Si O Si O O O O O Si Si O O O O O O Si O O O O O O Hf O O O O O Hf O O Hf O Hf O O Hf O O O Hf Hf O Hf Hf O O Hf O O O O Hf Hf O Hf Hf Hf O O O O Hf O O O O O O O Hf O Hf Hf O O Hf O O O O Hf Hf Hf O Hf O O Ti Ti O O O Mo O O O O O O O O O O Mo O Mo O Ti Mo O O O O O Ti", "tags": "1001111011100101110100101010010110101001110001111110100011100001001110101122122121122222211111211212222112122221212111122211111121222121212111221111111111111111111111111111", "positions_angstrom": [[8.624, 2.028, 11.375], [10.06, 7.42, 6.394], [2.42, 7.739, 7.532], [3.576, 8.197, 9.98], [8.516, 8.55, 13.218], [0.589, 3.476, 9.522], [6.246, 3.455, 10.298], [6.4, 3.985, 6.94], [5.955, 0.211, 10.967], [2.665, 2.096, 11.783], [6.486, 0.336, 12.509], [7.18, 6.887, 6.087], [9.618, 8.591, 7.446], [8.07, 4.278, 13.061], [2.889, 2.609, 8.456], [0.557, 9.674, 9.999], [0.309, 3.628, 11.13], [7.524, 4.268, 9.748], [6.654, 5.325, 5.998], [10.22, 5.105, 11.532], [2.307, 5.9, 5.736], [6.117, 7.909, 5.357], [4.955, 3.861, 11.169], [0.992, 3.598, 6.93], [4.034, 4.568, 10.055], [8.722, 7.001, 5.528], [9.76, 7.461, 10.494], [6.251, 1.048, 8.504], [8.091, 9.01, 7.81], [5.416, 4.795, 12.389], [3.432, 8.661, 8.382], [2.229, 1.066, 10.603], [10.454, 1.936, 18.72], [0.709, 1.144, 8.378], [8.663, 3.358, 10.407], [4.889, 4.062, 7.51], [9.062, 6.242, 11.309], [2.571, 5.163, 8.211], [4.986, 8.916, 5.982], [1.536, 7.993, 11.67], [1.606, 0.223, 9.366], [2.546, 5.079, 14.284], [0.806, 8.001, 5.49], [0.138, 6.085, 7.155], [6.625, 2.439, 6.359], [5.259, 0.532, 13.549], [8.391, 0.919, 10.229], [8.448, 6.989, 12.666], [10.132, 2.288, 11.886], [7.819, 5.729, 10.378], [3.132, 8.175, 11.568], [2.778, 10.134, 8.375], [0.156, 8.629, 11.154], [1.266, 2.675, 8.265], [3.678, 4.028, 8.576], [6.469, 0.862, 6.879], [3.646, 7.012, 12.595], [3.683, 0.105, 13.546], [7.545, 1.602, 12.537], [7.447, 4.266, 8.139], [7.717, 10.283, 6.823], [4.834, 8.659, 7.588], [3.55, 8.438, 5.295], [6.992, 0.275, 9.736], [1.484, 5.181, 6.985], [7.299, 7.582, 7.573], [1.805, 3.46, 11.785], [7.567, 9.337, 9.285], [7.228, 9.427, 12.789], [5.354, 0.035, 5.954], [3.573, 9.53, 12.335], [2.321, 7.546, 5.917], [0.349, 9.485, 19.098], [5.245, 6.263, 14.517], [3.74, 4.32, 24.654], [6.185, 7.815, 24.701], [7.948, 0.744, 20.786], [6.505, 6.063, 22.889], [7.622, 0.815, 23.169], [7.926, 0.9, 17.356], [3.784, 6.06, 22.693], [1.996, 0.51, 17.295], [2.869, 9.528, 19.344], [9.039, 9.562, 22.692], [7.622, 4.314, 23.175], [8.993, 7.815, 24.65], [3.739, 0.816, 24.644], [2.374, 7.812, 23.171], [6.18, 0.81, 24.694], [5.636, 6.273, 16.552], [0.21, 2.082, 16.118], [1.462, 4.111, 17.576], [9.376, 9.474, 20.52], [7.942, 4.353, 21.041], [8.987, 0.817, 24.646], [1.95, 7.892, 14.762], [1.511, 7.822, 19.454], [10.287, 6.062, 24.278], [10.467, 7.774, 20.896], [2.374, 4.314, 23.175], [5.038, 9.561, 24.273], [6.504, 2.565, 22.887], [1.259, 9.563, 22.891], [6.636, 4.35, 19.352], [5.46, 6.221, 18.889], [6.184, 4.31, 24.705], [8.359, 9.084, 18.732], [9.032, 2.568, 22.693], [5.036, 6.061, 24.281], [2.37, 0.815, 23.174], [3.783, 2.571, 22.695], [9.374, 6.006, 20.58], [7.625, 7.812, 23.175], [4.023, 2.595, 20.511], [1.254, 6.062, 22.884], [0.009, 0.76, 20.92], [8.091, 2.78, 19.041], [7.93, 7.789, 20.98], [9.407, 2.476, 20.599], [8.991, 4.32, 24.651], [3.786, 9.56, 22.689], [1.253, 2.563, 22.884], [2.736, 0.894, 21.084], [5.25, 7.855, 20.803], [6.626, 4.689, 17.317], [2.643, 4.309, 20.949], [1.526, 0.616, 19.456], [5.166, 4.368, 20.759], [10.286, 9.562, 24.28], [6.728, 7.875, 19.292], [0.935, 7.811, 24.701], [0.93, 0.815, 24.702], [5.036, 2.563, 24.28], [0.012, 4.169, 20.522], [0.934, 4.311, 24.701], [8.094, 5.975, 18.966], [3.743, 7.814, 24.643], [4.298, 9.668, 20.664], [10.284, 2.564, 24.278], [4.108, 6.138, 20.599], [5.759, 9.671, 19.059], [6.719, 0.976, 19.151], [6.51, 9.562, 22.881], [9.033, 6.065, 22.692], [9.195, 2.181, 17.391], [8.642, 8.617, 16.681], [7.47, 5.814, 15.34], [9.182, 3.985, 16.864], [5.254, 0.948, 20.776], [1.805, 2.406, 16.913], [2.676, 7.7, 21.1], [8.485, 8.642, 14.85], [2.771, 6.084, 19.1], [6.135, 3.416, 14.732], [4.227, 2.513, 11.633], [5.521, 2.611, 18.964], [0.047, 9.599, 16.057], [6.847, 7.777, 17.103], [3.675, 6.611, 16.284], [3.211, 10.096, 15.027], [6.646, 4.759, 13.857], [2.99, 2.662, 15.767], [1.762, 9.3, 16.023], [0.343, 6.112, 19.107], [1.535, 4.665, 19.336], [3.308, 6.548, 14.431], [2.614, 2.415, 18.971], [2.647, 1.296, 13.189], [9.471, 7.115, 16.86], [9.829, 9.197, 12.457], [2.036, 8.257, 17.358], [8.397, 5.517, 16.952]]}, "structure_after_r2SCAN": {"cell_angstrom": [10.5, 10.5, 30.0], "elements": "Si Si O O Si O O Si O Si Si Si O O O O Si Si O O O O Si O O O O O Si O Si O O O O O Si O Si O Si O O O O O O O O O Si O Si Si Si Si O Si O O O O O Si Si O O O O O O Si O O O O O O Hf O O O O O Hf O O Hf O Hf O O Hf O O O Hf Hf O Hf Hf O O Hf O O O O Hf Hf O Hf Hf Hf O O O O Hf O O O O O O O Hf O Hf Hf O O Hf O O O O Hf Hf Hf O Hf O O Ti Ti O O O Mo O O O O O O O O O O Mo O Mo O Ti Mo O O O O O Ti", "tags": "1001111011100101110100101010010110101001110001111110100011100001001110101122122121122222211111211212222112122221212111122211111121222121212111221111111111111111111111111111", "positions_angstrom": [[8.75, 1.97, 11.295], [10.06, 7.42, 6.394], [2.42, 7.739, 7.532], [3.65, 8.134, 9.929], [8.668, 8.452, 13.138], [0.686, 3.491, 9.545], [6.344, 3.393, 10.299], [6.4, 3.985, 6.94], [6.066, 0.186, 10.975], [2.76, 1.97, 11.769], [6.67, 0.251, 12.484], [7.18, 6.887, 6.087], [9.618, 8.591, 7.446], [8.198, 4.085, 12.776], [2.889, 2.609, 8.456], [0.605, 9.586, 9.933], [0.461, 3.566, 11.154], [7.61, 4.211, 9.73], [6.654, 5.325, 5.998], [10.358, 5.02, 11.574], [2.307, 5.9, 5.736], [6.117, 7.909, 5.357], [5.016, 3.742, 11.122], [0.992, 3.598, 6.93], [4.087, 4.509, 10.059], [8.722, 7.001, 5.528], [9.967, 7.327, 10.458], [6.251, 1.048, 8.504], [8.091, 9.01, 7.81], [5.467, 4.616, 12.389], [3.432, 8.661, 8.382], [2.22, 0.988, 10.606], [11.061, 1.579, 18.466], [0.709, 1.144, 8.378], [8.767, 3.275, 10.301], [4.889, 4.062, 7.51], [9.214, 6.146, 11.272], [2.571, 5.163, 8.211], [4.986, 8.916, 5.982], [1.703, 8.007, 11.696], [1.6, 0.198, 9.344], [2.999, 4.814, 14.144], [0.806, 8.001, 5.49], [0.138, 6.085, 7.155], [6.625, 2.439, 6.359], [5.462, 0.499, 13.528], [8.472, 0.872, 10.147], [8.582, 6.896, 12.606], [10.252, 2.214, 11.82], [7.959, 5.659, 10.355], [3.301, 8.091, 11.524], [2.778, 10.134, 8.375], [0.306, 8.539, 11.109], [1.266, 2.675, 8.265], [3.678, 4.028, 8.576], [6.469, 0.862, 6.879], [3.854, 6.875, 12.47], [3.925, -0.007, 13.454], [7.75, 1.483, 12.503], [7.447, 4.266, 8.139], [7.717, 10.283, 6.823], [4.834, 8.659, 7.588], [3.55, 8.438, 5.295], [7.039, 0.268, 9.704], [1.484, 5.181, 6.985], [7.299, 7.582, 7.573], [1.936, 3.356, 11.833], [7.562, 9.305, 9.283], [7.357, 9.317, 12.773], [5.354, 0.035, 5.954], [3.857, 9.418, 12.255], [2.321, 7.546, 5.917], [1.011, 9.129, 18.916], [5.696, 6.205, 14.342], [4.485, 3.944, 24.421], [6.93, 7.438, 24.469], [8.637, 0.375, 20.546], [7.25, 5.687, 22.656], [8.367, 0.439, 22.936], [8.552, 0.522, 17.129], [4.529, 5.683, 22.46], [2.524, 0.169, 17.132], [3.526, 9.176, 19.126], [9.784, 9.186, 22.46], [8.368, 3.938, 22.942], [9.738, 7.439, 24.417], [4.484, 0.439, 24.412], [3.119, 7.436, 22.938], [6.926, 0.434, 24.461], [6.139, 5.994, 16.394], [0.806, 1.744, 15.861], [2.064, 3.77, 17.332], [10.053, 9.112, 20.302], [8.646, 3.976, 20.797], [9.732, 0.441, 24.413], [2.333, 7.581, 14.658], [2.172, 7.449, 19.247], [11.032, 5.686, 24.046], [11.152, 7.398, 20.672], [3.119, 3.938, 22.943], [5.784, 9.184, 24.04], [7.249, 2.189, 22.654], [2.004, 9.187, 22.658], [7.291, 3.973, 19.109], [6.075, 5.873, 18.695], [6.929, 3.934, 24.472], [9.001, 8.718, 18.529], [9.778, 2.192, 22.46], [5.781, 5.685, 24.048], [3.116, 0.438, 22.941], [4.528, 2.194, 22.462], [10.047, 5.635, 20.325], [8.37, 7.436, 22.942], [4.7, 2.232, 20.274], [2.0, 5.686, 22.651], [0.69, 0.426, 20.702], [8.708, 2.409, 18.8], [8.632, 7.405, 20.762], [10.062, 2.116, 20.342], [9.736, 3.944, 24.418], [4.532, 9.184, 22.456], [1.999, 2.187, 22.651], [3.448, 0.53, 20.848], [5.94, 7.489, 20.613], [7.178, 4.383, 17.101], [3.343, 3.952, 20.726], [2.178, 0.266, 19.251], [5.861, 3.997, 20.535], [11.031, 9.186, 24.047], [7.378, 7.494, 19.108], [1.68, 7.434, 24.468], [1.675, 0.438, 24.47], [5.781, 2.187, 24.047], [0.698, 3.792, 20.279], [1.679, 3.934, 24.468], [8.729, 5.611, 18.726], [4.488, 7.437, 24.41], [4.978, 9.307, 20.423], [11.03, 2.187, 24.045], [4.779, 5.764, 20.371], [6.426, 9.304, 18.859], [7.369, 0.614, 18.927], [7.255, 9.185, 22.648], [9.778, 5.689, 22.46], [9.792, 1.832, 17.119], [9.158, 8.332, 16.523], [7.882, 5.548, 15.125], [9.713, 3.636, 16.594], [5.947, 0.597, 20.55], [2.372, 2.062, 16.707], [3.384, 7.337, 20.866], [8.772, 8.516, 14.752], [3.427, 5.704, 18.876], [6.384, 3.292, 14.652], [4.31, 2.363, 11.522], [6.15, 2.24, 18.717], [0.468, 9.28, 15.974], [7.377, 7.445, 16.952], [4.143, 6.288, 16.133], [3.545, 9.844, 14.897], [6.86, 4.592, 13.692], [3.597, 2.258, 15.592], [2.189, 8.99, 15.902], [1.004, 5.743, 18.87], [2.206, 4.28, 19.11], [3.718, 6.304, 14.292], [3.214, 2.105, 18.769], [2.807, 1.123, 13.151], [9.961, 6.781, 16.549], [9.949, 9.119, 12.374], [2.61, 7.937, 17.191], [8.922, 5.189, 16.667]]}, "run_times": ["melt and quench of 2 cells with the learned potential PET-MAD, 64 runs (172 atoms): 2,129 to 6,232 s each on 4 vCPUs (AMD EPYC, Intel Xeon).", "r²SCAN relaxation, 128 runs (172 atoms): 163 to 1,168 s each on 16 vCPUs (AMD EPYC, Intel Xeon).", "HSE06 single point, 4 runs (172 atoms): 788 to 1,011 s each on 16 vCPUs (AMD EPYC)."]}